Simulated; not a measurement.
{"formula": "BeO", "space_group": "P6_3mc", "property": "the gap in a hybrid whose share of exact exchange follows the crystal's screening", "method": {"name": "a dielectric-dependent hybrid, starting from the crystal as relaxed in r²SCAN", "program": "dft", "run_in": "DD-r²SCANH", "in_general": "DD-r²SCANH is r²SCAN with a share 1/ε∞ of exact exchange at every range. Elements beyond Ni bring spin–orbit coupling, except beside some lanthanides. Zero-point motion, narrowing wide gaps by up to 1 eV, is omitted. Allowing for both, over 39 solids (Riemelmoser et al., 2026, Nat. Commun. 17, 8323) its mean error was 0.1 eV for gaps under 4.5 eV and 0.4 above. HSE06 rivals it only below 2 eV. The DFT code gives the permittivity and the levels, and our own scripts find the band edges among them.", "caveats": ["This hybrid has no fitted number, but its authors chose r²SCAN as its base by agreement with measured band gaps, and this crystal may have been among those compared."]}, "notes": ["The DFT code calculated the crystal as relaxed in r²SCAN, with no atom moved, in the dielectric-dependent hybrid DD-r²SCANH, which here is r²SCAN with 33.9% exact exchange at every range."], "structure": {"cell": {"a": 2.69, "c": 4.37}, "sites": [["Be", "2b", "1/3", "2/3", 0], ["O", "2b", "1/3", "2/3", 0.3777]], "relaxed_in": "r²SCAN", "starting_structure": "a measured one from the Crystallography Open Database"}, "values": {"band_gap_by_DD-r²SCANH_in_eV": 11.73, "excess_of_the_least_direct_gap_over_the_band_gap_by_DD-r²SCANH_in_eV": 0, "electronic_permittivity_by_r²SCAN": 2.95}, "notes_on_the_results": {"notes": ["That share is the inverse of the electronic permittivity, which by perturbation theory in r²SCAN is 2.95, the mean of the principal values 2.93, 2.93 and 2.98.", "Band gap in DD-r²SCANH, without spin–orbit coupling: 11.73 eV, direct, at Γ.", "DD-r²SCANH tends to overestimate gaps over 10 eV. In four solids to which it gives 13 to 23 eV, it lies 0.2 to 1.7 eV above the measured gaps, or 0.2 to 1.5 with zero-point motion allowed for (Riemelmoser et al., 2026, Nat. Commun. 17, 8323)."]}, "run_times": {"this_calculation": ["r²SCAN DFPT permittivity and Born charges with their ground state (4 atoms, 486 k-points): 9 s on 4 vCPUs (Intel Xeon).", "r²SCAN-based global hybrid single point (4 atoms, 245 k-points): 3 s on 16 vCPUs (Intel Xeon).", "Together these used 84 vCPU-seconds."]}}